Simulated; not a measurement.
{"material": "AlN with Ca on 16.7% of the cation sites and Zr on 16.7% of the cation sites, as a (0001) film at +1% biaxial strain", "series": ["AlN with 8 X on cation sites and 8 Zr on cation sites, in a cell of 48 formula units, as a film at +1% strain: the element X changes", "AlN with 8 Ca on cation sites and 8 X on cation sites, in a cell of 48 formula units, as a film at +1% strain: the element X changes", "AlN with n Ca on cation sites and n Zr on cation sites, in a cell of 48 formula units, as a film at +1% strain: the number n changes", "AlN with 8 Ca on cation sites and 8 Zr on cation sites, in a cell of 48 formula units, as a film: the strain changes"], "method": "Plane-wave PAW DFT in our DFT code, with static nuclei, in a neutral periodic cell of 48 formula units, Al32Ca8Zr8N48. Structures were searched with the learned potential PET-MAD, which also proposed the steps, and relaxed on r²SCAN+rVV10's forces at the k-point (¼, ¼, ¼). Values in r²SCAN, PBEsol and LDA are each relaxed again in that functional, on its own lattice, and HSE06's are single points on the r²SCAN+rVV10 structures. Energies, gaps and charges are taken on four k-points that include Γ, after a search for lower electronic states, which also tries spin in the main method, and in the others if the gap is narrow. A gap is between the last filled and the first empty level there, a defect's included. The smooth cutoff is centred at 570 eV, or 510 eV in HSE06. The film is a bulk cell with no surfaces, whose plane is held at this strain from the same composition's stress-free wurtzite phase (positive is tensile). Its height is free. The cations are in one fixed quasi-random arrangement. Coordinations are Hoppe's effective ones, with their weighted bond lengths. The layered structure is the wurtzite's own cell, relaxed with each column's mean buckling held at zero, so it needn't be a minimum. Two cells' levels are lined up by the mean electrostatic potential at their N atoms. There is no vibrational, surface or interface energy.", "known_errors": ["The checks against measurements give mean differences, for r²SCAN+rVV10 unless another method is named. Our marks were set beforehand. A value's is in brackets, and changes between compositions or stresses have to be within 50% of their size, with 80% going the right way.", "The lattice constant a, against AlScN and GaScN films: 0.8% off on 13 values (mark 1%); the changes are 31% off; 9 of 9 go the right way. This met our marks.", "The ratio c/a, against AlScN, AlBN, GaScN and ZnMgO films: 0.9% off on 20 values (mark 1.5%); the changes are 33% off; 12 of 12 go the right way. This met our marks.", "The HSE06 gap, against AlScN, AlBN, AlYN and ZnMgO films: 12% off on 13 values (mark 10%); the changes are 39% off; 7 of 8 go the right way. This missed our marks.", "The dopant's share past which rock salt is lower than wurtzite, against where it first appears in films: 33% off on 4 values (mark 25%). This missed our marks. It's 49% against 35 to 40% in AlScN, 37% against 58% in ZnMgO, and 19% against 30% in AlCrN.", "Other dopants weren't checked, nor the effects of vacancies or strain.", "VASP's r²SCAN+rVV10 differs by 1% on 7 energies (of 339 meV per formula unit on average).", "In undoped crystals, on 33 energies (of 350 meV per formula unit on average), the differences from the RPA are 3% for r²SCAN+rVV10, 5% for r²SCAN, 9% for PBEsol, 6% for LDA and 4% for HSE06.", "A doped cell's stress-free phases are searched twice, the second time harder. So a lower form may remain.", "Another quasi-random arrangement of the dopants changed 36 energies between phases by 5% on average, and 27 meV per formula unit at most."], "energy_over_the_wurtzite_phase_meV_per_formula_unit": {"layered hexagonal (held flat)": {"r²SCAN+rVV10": 250.1, "r²SCAN": 259.1, "PBEsol": 209.4, "LDA": 205.6, "HSE06": 249.1, "methods_agree_on_the_sign": "yes"}}, "lowest_of_these": {"r²SCAN+rVV10": "wurtzite", "r²SCAN": "wurtzite", "PBEsol": "wurtzite", "LDA": "wurtzite", "HSE06": "wurtzite"}, "changes": {"from": "AlN with Ca on 16.7% of the cation sites and Zr on 16.7% of the cation sites, as a (0001) film at 0% biaxial strain", "the layered hexagonal (held flat) phase's energy over the wurtzite phase's, in meV per formula unit": {"r²SCAN+rVV10": -57.4, "r²SCAN": -56.3, "PBEsol": -54.8, "LDA": -55.6, "HSE06": -56.7, "methods_agree_on_the_sign": "yes"}, "the wurtzite phase's gap, in eV": {"r²SCAN+rVV10": -0.04, "r²SCAN": -0.03, "PBEsol": -0.04, "LDA": -0.05, "HSE06": -0.04, "methods_agree_on_the_sign": "too close to tell"}, "the wurtzite phase's last filled and first empty levels, in eV": {"HSE06": [0.02, -0.02]}}, "phases": {"wurtzite": {"search": "PET-MAD relaxed 17 starts, of which 17 kept this phase, and r²SCAN+rVV10 refined 1.", "r²SCAN+rVV10": {"a_A": 3.339, "c_A": 5.092, "c_over_a": 1.525, "mean_u": 0.395, "least_and_most_buckling_of_a_column_A": [0.17, 0.72], "volume_per_cation_site_A3": 24.58, "by_element": {"Al": {"coordination": 3.9, "bond_A": 1.918, "bader_charge_e": 2.48}, "Ca": {"coordination": 4.1, "bond_A": 2.292, "bader_charge_e": 1.44}, "Zr": {"coordination": 4.0, "bond_A": 2.074, "bader_charge_e": 2.27}, "N": {"coordination": 3.5, "bond_A": 1.956, "bader_charge_e": -2.27}}, "mean_stress_in_the_plane_GPa": 2.7}, "r²SCAN": {"a_A": 3.343, "c_A": 5.107}, "PBEsol": {"a_A": 3.343, "c_A": 5.077}, "LDA": {"a_A": 3.318, "c_A": 5.023}, "gap_eV": {"r²SCAN+rVV10": 1.87, "r²SCAN": 1.9, "PBEsol": 1.54, "LDA": 1.48, "HSE06": 2.63}}, "layered hexagonal (held flat)": {"r²SCAN+rVV10": {"a_A": 3.339, "c_A": 4.618, "c_over_a": 1.383, "mean_u": 0.5, "least_and_most_buckling_of_a_column_A": [0.0, 0.0], "volume_per_cation_site_A3": 22.29, "by_element": {"Al": {"coordination": 3.5, "bond_A": 1.88, "bader_charge_e": 2.5}, "Ca": {"coordination": 4.6, "bond_A": 2.224, "bader_charge_e": 1.38}, "Zr": {"coordination": 4.3, "bond_A": 2.071, "bader_charge_e": 2.28}, "N": {"coordination": 3.4, "bond_A": 1.928, "bader_charge_e": -2.28}}, "mean_stress_in_the_plane_GPa": -16.9}, "r²SCAN": {"a_A": 3.343, "c_A": 4.64}, "PBEsol": {"a_A": 3.343, "c_A": 4.585}, "LDA": {"a_A": 3.318, "c_A": 4.533}, "gap_eV": {"r²SCAN+rVV10": 0.98, "r²SCAN": 1.01, "PBEsol": 0.63, "LDA": 0.57, "HSE06": 1.64}, "last_filled_and_first_empty_levels'_shifts_from_the_wurtzite_phase_eV": {"HSE06": [0.42, -0.57]}}}, "r²SCAN+rVV10_structure_of_the_wurtzite_phase": {"cell_A": [[10.016, 0.0, 0.0], [0.0, 11.565, 0.0], [0.0, 0.0, 10.183]], "fractional_positions": {"Al": "0.9978 0.0125 0.9988; 0.1663 0.2410 0.0035; 0.0011 0.1561 0.2501; 0.9932 0.0088 0.5045; 0.1506 0.2580 0.5035; 0.9951 0.1721 0.7503; 0.1580 0.4131 0.7453; 0.9865 0.6738 0.2637; 0.1589 0.9312 0.2582; 0.9886 0.4973 0.5173; 0.9878 0.6703 0.7428; 0.1574 0.9203 0.7511; 0.3283 0.1654 0.2629; 0.5085 0.4057 0.2622; 0.5115 0.2490 0.4996; 0.3372 0.4962 0.0173; 0.5061 0.7383 0.9986; 0.5143 0.9236 0.2647; 0.5216 0.7523 0.5045; 0.5120 0.9009 0.7460; 0.8345 0.2438 0.9926; 0.6716 0.1567 0.2612; 0.6762 0.9970 0.5052; 0.8336 0.2439 0.5064; 0.6731 0.1648 0.7410; 0.8295 0.4107 0.7468; 0.6571 0.4930 0.9984; 0.8363 0.9245 0.2637; 0.6787 0.4999 0.5085; 0.8281 0.7560 0.5117; 0.6749 0.6637 0.7496; 0.8424 0.9290 0.7459", "Ca": "0.1599 0.4060 0.2355; 0.3438 0.9922 0.9913; 0.3427 0.0010 0.4906; 0.3270 0.1595 0.7285; 0.5065 0.4164 0.7418; 0.3385 0.6830 0.7549; 0.6686 0.0026 0.9896; 0.8185 0.7663 0.9810", "Zr": "0.9932 0.4982 0.9786; 0.1514 0.7583 0.0063; 0.1547 0.7566 0.4966; 0.5014 0.2529 0.0047; 0.3408 0.6734 0.2373; 0.3276 0.4905 0.4919; 0.8323 0.4069 0.2489; 0.6764 0.6669 0.2466", "N": "0.9962 0.9998 0.1928; 0.1633 0.2169 0.1875; 0.9938 0.1686 0.4393; 0.1395 0.4204 0.4563; 0.0050 0.0126 0.6885; 0.1338 0.2637 0.6873; 0.0012 0.1756 0.9411; 0.1764 0.4124 0.9609; 0.9749 0.5242 0.1834; 0.1491 0.7578 0.2178; 0.9798 0.6577 0.4523; 0.1358 0.9215 0.4389; 0.9935 0.5005 0.7119; 0.1333 0.7619 0.6940; 0.0034 0.6643 0.9264; 0.1430 0.9199 0.9404; 0.3388 0.9965 0.2359; 0.5059 0.2435 0.2152; 0.3268 0.2067 0.4467; 0.5237 0.4148 0.4503; 0.3346 0.9563 0.7136; 0.5244 0.2348 0.6769; 0.3290 0.1843 0.9508; 0.4926 0.4253 0.9683; 0.3588 0.4976 0.2140; 0.5130 0.7644 0.1908; 0.3467 0.6765 0.4489; 0.5362 0.9019 0.4437; 0.3050 0.4943 0.6847; 0.5356 0.7478 0.6809; 0.3313 0.6615 0.9992; 0.5141 0.8772 0.9259; 0.6734 0.0007 0.2170; 0.8355 0.2346 0.1859; 0.6757 0.1640 0.4455; 0.8348 0.4118 0.4528; 0.6743 0.0001 0.6942; 0.8346 0.2502 0.6921; 0.6749 0.1885 0.9263; 0.8161 0.4077 0.9434; 0.6601 0.4872 0.1914; 0.8410 0.7642 0.2140; 0.6763 0.6609 0.4473; 0.8392 0.9181 0.4544; 0.6990 0.5117 0.6871; 0.8325 0.7557 0.7012; 0.6451 0.6427 0.9404; 0.8597 0.9419 0.9225"}}, "run_times": ["one phase's search with PET-MAD, and its r²SCAN+rVV10 relaxations in our DFT code, 2 runs (96 atoms): 194 to 240 s each on 8 vCPUs (AMD EPYC).", "one phase's r²SCAN+rVV10 relaxations in our DFT code as a clamped film, with starts and steps from PET-MAD (96 atoms): 177 s on 8 vCPUs (Intel Xeon).", "one route's r²SCAN+rVV10 relaxations and elastic bands in our DFT code, with starts and steps from PET-MAD (96 atoms): 918 s on 8 vCPUs (AMD EPYC 9755).", "r²SCAN+rVV10 single points in our DFT code, with a search for lower electronic states and Bader charges (96 atoms): 872 s on 8 vCPUs (AMD EPYC 9755).", "the phases, bands and saddle relaxed again in r²SCAN, in our DFT code, with steps from PET-MAD (96 atoms): 604 s on 8 vCPUs (AMD EPYC 9755).", "r²SCAN single points in our DFT code, with a search for lower electronic states (96 atoms): 278 s on 8 vCPUs (AMD EPYC 9755).", "the phases, bands and saddle relaxed again in PBEsol, in our DFT code, with steps from PET-MAD (96 atoms): 377 s on 8 vCPUs (AMD EPYC 9755).", "PBEsol single points in our DFT code, with a search for lower electronic states (96 atoms): 221 s on 8 vCPUs (AMD EPYC 9755).", "the phases, bands and saddle relaxed again in LDA, in our DFT code, with steps from PET-MAD (96 atoms): 625 s on 8 vCPUs (AMD EPYC 9755).", "LDA single points in our DFT code, with a search for lower electronic states (96 atoms): 307 s on 8 vCPUs (AMD EPYC 9755).", "HSE06 single points in our DFT code, with a search for lower electronic states (96 atoms): 55 s on one H100."]}